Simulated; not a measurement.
{"subject": "Segregation of Nb to the coincidence interface of Ru(0001) with bcc Ta(110)", "series": ["Guests at the coincidence interface of Ru(0001) with bcc Ta(110), in which the guest changes", "Nb at the interfaces of Ru (hcp), in which the other material or the faces that meet changes"], "method": "Plane-wave PAW r²SCAN, at a cutoff of 450 eV, with no spin–orbit coupling, zero-point energy or entropy. The periodic cell has 124 sites and one guest for every 0.76 nm² of the interface, 8.1 Å from its images. Its size is fixed, and its second interface, whose atoms are held, is 15.1 Å away across the Ru. The learned potential PET-MAD proposed forms at the interface from 27 starts. r²SCAN relaxed 7 of those forms, mostly the likeliest to be lowest. The perfect crystal, in a cell of 96 sites, was searched likewise. The starts had the guest both on sites and in holes, and an atom that it replaces goes to the perfect crystal. A guest beside a vacancy wasn't tried, and a large one may lie lower there. Nor was it tried on the sites of the Ta or inside that, where it may lie lower. Relaxations ran to 0.015 eV/Å, looser than the program's default, on 5 k-points with a Gaussian smearing of 0.25 eV. Each energy is a single point on 31 k-points, at a smearing of 0.15 eV, with a search for lower electronic states, extrapolated to no smearing. In those the program solves a few k-points and interpolates to the rest, which isn't its default, and the search's trials take a coarser mesh. The other cells' meshes are about as dense. The other methods are such single points on r²SCAN's lowest structures, scaled to their own volume of Ru: PBEsol (360 eV, lengths × 0.9954) and RPBE (360 eV, lengths × 1.0116). Neighbours are an element's atoms up to 1.25 times as far as its nearest. A segregation energy is a form's energy less that of the guest's lowest form in the perfect crystal, so a negative one means that the interface binds it. Whether the guest would dissolve or precipitate isn't tested.", "known_errors": "In our tests on 6 cases at interfaces, twice the area moved the lowest segregation energy by 0.04 eV on average (8% of the mean size, and at most 0.11 eV), and the change in the work of separation by 0.07 eV on average (8% of the mean size, and at most 0.18 eV). Harder searches on other potentials found a form over 0.05 eV lower, in the bulk or at the interface, in none of 20 random cases, and on the faces in 4 of 20. None of those tests had a compound wire or SiO2. ", "lab_check": "Too few measurements could be compared to pass or fail our segregation energies at interfaces. Against the only one, a loosely measured enthalpy at Al's interface with Al₂O₃, r²SCAN bound the guest too weakly, by 57% of the measured size.", "clean_interface": {"method": "r²SCAN", "surface_cells_of_wire_and_partner": [6, 5], "angle_between_their_shortest_lattice_vectors_deg": 19.5, "wire_strain_percent": 0, "partner_principal_strains_percent": [0.2, -1.8], "wire_thickness_A": 15.1, "partner_thickness_A": 9.4, "wire_atoms_in_a_full_layer": 12, "wire_atoms_added_at_the_interface": 0, "wires_outer_layers": [{"atoms": 12, "spacing_from_the_partners_first_layer_A": 2.3}], "pairs_across_the_interface": {"Ru-Ta": {"shortest_A": 2.49, "within_3.79_A": {"pairs_per_nm2": 57.9, "mean_A": 3.06}}}, "work_of_separation_J_m2": 5.22, "work_of_parting_one_layer_within_the_wire_J_m2": 4.83, "found_by": "learned potentials' searches over translations and the number of the wire's atoms, with the lowest forms relaxed in r²SCAN. The orientation and termination were chosen, and the interface was kept sharp."}, "in_the_perfect_crystal": [{"form": "in place of Ru", "r²SCAN": {"site_without_the_guest": {"neighbours": "12 Ru at a mean 2.67 Å", "Voronoi_volume_A3": 13.5}, "guest_to_neighbours_A": {"Ru": [2.67, 2.67, 2.67, 2.67, 2.68, 2.68, 2.74, 2.74, 2.74, 2.74, 2.74, 2.74]}, "guest_Voronoi_volume_A3": 14.0, "largest_move_of_the_host_A": 0.04, "guest_Bader_charge_e": 1.32, "guest_Hirshfeld_moment_muB": 0.0}, "PBEsol": {"guest_Hirshfeld_moment_muB": 0.0}, "RPBE": {"guest_Hirshfeld_moment_muB": 0.0}}], "at_the_interface": [{"form": "in place of Ru, 3.3 Å from the plane", "such_places_per_nm2": 2.63, "r²SCAN": {"site_without_the_guest": {"neighbours": "12 Ru at a mean 2.67 Å", "Voronoi_volume_A3": 13.5}, "guest_to_neighbours_A": {"Ru": [2.64, 2.64, 2.66, 2.69, 2.69, 2.7, 2.7, 2.71, 2.72, 2.74, 2.77, 2.82]}, "guest_Voronoi_volume_A3": 14.0, "largest_move_of_the_host_A": 0.13, "guest_Bader_charge_e": 1.32, "guest_Hirshfeld_moment_muB": 0.0, "segregation_energy_eV": -0.18}, "PBEsol": {"guest_Hirshfeld_moment_muB": 0.0}, "RPBE": {"guest_Hirshfeld_moment_muB": 0.0}}, {"form": "in place of Ru, 3.3 Å from the plane", "such_places_per_nm2": 2.63, "r²SCAN": {"site_without_the_guest": {"neighbours": "12 Ru at a mean 2.67 Å", "Voronoi_volume_A3": 13.5}, "guest_to_neighbours_A": {"Ru": [2.64, 2.68, 2.69, 2.69, 2.7, 2.7, 2.71, 2.72, 2.73, 2.74, 2.74, 2.75]}, "guest_Voronoi_volume_A3": 14.0, "largest_move_of_the_host_A": 0.1, "guest_Bader_charge_e": 1.32, "guest_Hirshfeld_moment_muB": 0.0, "segregation_energy_eV": -0.16}}, {"form": "in place of Ru, 3.3 Å from the plane", "such_places_per_nm2": 2.63, "r²SCAN": {"site_without_the_guest": {"neighbours": "12 Ru at a mean 2.67 Å", "Voronoi_volume_A3": 13.5}, "guest_to_neighbours_A": {"Ru": [2.65, 2.68, 2.69, 2.7, 2.7, 2.71, 2.71, 2.72, 2.72, 2.73, 2.75, 2.75]}, "guest_Voronoi_volume_A3": 14.0, "largest_move_of_the_host_A": 0.08, "guest_Bader_charge_e": 1.32, "guest_Hirshfeld_moment_muB": 0.0, "segregation_energy_eV": -0.16}}, {"form": "in place of Ru, 3.3 Å from the plane", "such_places_per_nm2": 2.63, "r²SCAN": {"site_without_the_guest": {"neighbours": "12 Ru at a mean 2.67 Å", "Voronoi_volume_A3": 13.5}, "guest_to_neighbours_A": {"Ru": [2.61, 2.69, 2.69, 2.71, 2.71, 2.72, 2.72, 2.72, 2.72, 2.73, 2.73, 2.74]}, "guest_Voronoi_volume_A3": 14.0, "largest_move_of_the_host_A": 0.12, "guest_Bader_charge_e": 1.32, "guest_Hirshfeld_moment_muB": 0.0, "segregation_energy_eV": -0.14}}, {"form": "in place of Ru, 3.3 Å from the plane", "such_places_per_nm2": 2.63, "r²SCAN": {"site_without_the_guest": {"neighbours": "12 Ru at a mean 2.67 Å", "Voronoi_volume_A3": 13.5}, "guest_to_neighbours_A": {"Ru": [2.65, 2.68, 2.68, 2.68, 2.69, 2.7, 2.7, 2.71, 2.73, 2.75, 2.75, 2.77]}, "guest_Voronoi_volume_A3": 14.0, "largest_move_of_the_host_A": 0.11, "guest_Bader_charge_e": 1.31, "guest_Hirshfeld_moment_muB": 0.0, "segregation_energy_eV": -0.05}}, {"form": "in place of Ru, 3.3 Å from the plane (the tightest site)", "such_places_per_nm2": 2.63, "r²SCAN": {"site_without_the_guest": {"neighbours": "12 Ru at a mean 2.67 Å", "Voronoi_volume_A3": 13.4}, "guest_to_neighbours_A": {"Ru": [2.65, 2.67, 2.67, 2.69, 2.69, 2.7, 2.71, 2.72, 2.74, 2.74, 2.75, 2.75]}, "guest_Voronoi_volume_A3": 14.0, "largest_move_of_the_host_A": 0.14, "guest_Bader_charge_e": 1.31, "guest_Hirshfeld_moment_muB": 0.0, "segregation_energy_eV": 0.01}}, {"form": "in place of Ru, 1.1 Å from the plane (the roomiest site)", "such_places_per_nm2": 2.63, "r²SCAN": {"site_without_the_guest": {"neighbours": "1 Ta at a mean 2.49 Å and 9 Ru at a mean 2.70 Å", "Voronoi_volume_A3": 14.6}, "guest_to_neighbours_A": {"Ru": [2.6, 2.61, 2.65, 2.67, 2.73, 2.77, 2.78, 2.83, 2.84], "Ta": [2.64, 3.27]}, "guest_Voronoi_volume_A3": 15.2, "largest_move_of_the_host_A": 0.1, "guest_Bader_charge_e": 1.08, "guest_Hirshfeld_moment_muB": 0.0, "segregation_energy_eV": 0.24}}], "lowest_form": {"segregation_energy_eV": {"r²SCAN": -0.18, "PBEsol": -0.19, "RPBE": -0.17}, "agreement": "The methods agree on the sign. In r²SCAN, PBEsol and RPBE the interface binds the guest. They span 0.02 eV, or 11% of the largest."}, "cohesion": {"method": "The cell is parted between its two materials by 13 Å of vacuum, with a dipole correction, and relaxed. The change in the work of separation is the guest's energy on the faces less that in its lowest form at the interface (Rice and Wang's measure), so a positive one strengthens it and a negative one embrittles it. This is ideal brittle parting, with no plasticity, and it matters only as far as the guest gathers there. r²SCAN relaxed 3 of the potential's forms on the faces. The two materials stay joined at the cell's second interface.", "lab_check": "This sort missed its lab check, of the sign of a guest's effect on adhesion. With the guest in the lowest form that counted on either face, r²SCAN (in some cases r²SCAN+rVV10) had the right sign in 12 of 13 cases where it lowers a measured adhesion, and in 6 of 11 where it raises one (3 of 11 before we found values on oxides' faces unsound, and stopped counting them). With the guest kept on the wire's face those were 9 of 13 and 9 of 11. Most of the measurements are loose, and a bare face can be far more reactive than a real one.", "doubts": ["Some of these results are doubtful; see the notes after them."], "with_the_guest_on_the_face_of_the_wire": {"form": "in place of Ru, in the outermost plane of the face of Ru", "r²SCAN": {"site_without_the_guest": {"neighbours": "9 Ru at a mean 2.66 Å"}, "guest_to_neighbours_A": {"Ru": [2.66, 2.66, 2.66, 2.75, 2.76, 2.76, 2.76, 2.77, 2.77]}, "largest_move_of_the_host_A": 0.07, "guest_Bader_charge_e": 1.17, "guest_Hirshfeld_moment_muB": 0.0, "change_in_work_function_eV": -0.08, "segregation_energy_eV": -0.45}, "PBEsol": {"guest_Hirshfeld_moment_muB": 0.0}, "RPBE": {"guest_Hirshfeld_moment_muB": 0.0}, "change_in_work_of_separation_eV_per_guest": {"r²SCAN": -0.27, "PBEsol": -0.31, "RPBE": -0.23}, "on_another_form": "In RPBE the change is that of another of r²SCAN's forms there, which lies lower in that method."}, "with_the_guest_on_the_face_of_the_other_material": {"form": "added, 1.9 Å beyond the outermost plane of the face of Ta", "r²SCAN": {"guest_to_neighbours_A": {"Ta": [2.59, 2.6, 2.94, 2.94]}, "largest_move_of_the_host_A": 0.09, "guest_Bader_charge_e": -0.08, "guest_Hirshfeld_moment_muB": 1.23, "change_in_work_function_eV": -0.78}, "PBEsol": {"guest_Hirshfeld_moment_muB": 0.49}, "RPBE": {"guest_Hirshfeld_moment_muB": 0.89}}, "notes_on_the_results": {"doubts": ["The clean Ru parts more easily within itself, so this isn't where the joint would break, and its own atoms may also gain by staying on the other face."]}}, "structure": {"about": "The lowest form at the interface, relaxed in r²SCAN, in Å, from the guest outwards. The interface is normal to z.", "cell": [[-4.056, 7.026, 0.0], [-6.76, -7.026, 0.0], [-0.544, -0.341, 24.447]], "atoms": "Nb 0.00 0.00 0.00; Ru -1.33 -0.72 2.16; Ru -0.06 1.50 2.17; Ru 1.33 -0.78 -2.16; Ru -0.05 1.59 -2.17; Ru -1.41 -0.77 -2.16; Ru 1.32 -2.35 -0.01; Ru 2.70 0.04 -0.03; Ru 1.31 2.38 -0.04; Ru -1.41 -2.33 -0.02; Ru -1.41 2.36 -0.03; Ru -2.77 0.02 -0.03; Ru 1.51 -0.86 2.22; Ru 2.60 1.65 2.09; Ru -0.08 -3.06 2.13; Ru -0.04 -3.09 -2.12; Ru 2.65 1.58 -2.14; Ru -2.75 1.58 -2.14; Ru -2.80 1.65 2.10; Ru -0.05 0.01 -4.27; Ta 0.61 -0.29 4.44; Ru -3.96 -0.85 2.14; Ru -1.34 3.84 2.12; Ru 4.02 -0.76 -2.14; Ru 4.01 2.35 -0.04; Ru 1.31 3.93 -2.14; Ru 4.09 -0.71 2.10; Ru -0.06 -4.66 -0.03; Ru -2.74 -3.11 -2.14; Ru 1.27 3.96 2.13; Ru -1.40 3.91 -2.14; Ru -4.09 -0.77 -2.15; Ru -2.71 -3.19 2.13; Ru -0.05 4.71 -0.03; Ru 2.67 0.02 -4.30; Ta -2.20 1.02 4.44; Ru 1.30 -2.34 -4.29; Ru 1.31 2.36 -4.30; Ta -1.76 -1.79 4.42; Ru -1.40 -2.34 -4.29; Ru -2.75 0.02 -4.30; Ru -1.41 2.36 -4.30; Ta 0.22 2.53 4.43; Ru 2.67 4.69 -0.03; Ta 3.22 1.02 4.42; Ta 1.27 -3.15 4.40; Ta 3.66 -1.76 4.40; Ru -1.40 -5.46 -2.14; Ru -1.43 -5.51 2.10; Ru 4.01 2.36 -4.29; Ru -0.05 -4.67 -4.28; Ru -0.05 4.70 -4.28; Ta -1.11 -4.53 4.42; Ta 2.62 3.88 4.40; Ta -4.78 -0.30 4.43; Ru 1.30 -0.76 -6.43; Ru -0.05 1.58 -6.43; Ru -1.40 -0.77 -6.43; Ta -0.77 0.38 6.79; Ru 5.36 0.01 -4.29; Ru 2.66 4.70 -4.28; Ru 2.66 1.57 -6.42; Ru -0.05 -3.11 -6.43; Ru 1.35 7.02 -0.05; Ru -2.75 1.57 -6.42; Ta -0.20 -2.44 6.77; Ta 1.69 1.77 6.78; Ta 2.20 -1.03 6.80; Ta -3.21 -1.03 6.80; Ta -1.30 3.20 6.78; Ru 4.01 -0.77 -6.44; Ru 1.30 3.92 -6.43; Ru -2.76 -3.10 -6.43; Ru -1.41 3.93 -6.43; Ru -4.11 -0.77 -6.43; Ta -3.72 1.77 6.79; Ta -2.65 -3.83 6.77; Ta 4.64 0.38 6.77; Ta 1.14 4.58 6.77; Ru -0.06 0.03 -8.53; Ru -1.40 -5.45 -6.43; Ru 1.33 2.35 -8.52; Ru 1.27 -2.32 -8.54; Ru 2.66 0.00 -8.53; Ru -1.40 2.37 -8.53; Ru -2.75 0.00 -8.53; Ru -1.42 -2.34 -8.54; Ta 0.74 -0.34 9.12; Ta -1.71 -1.72 9.12; Ta 0.20 2.49 9.12; Ta -2.25 1.09 9.12; Ta 3.16 1.08 9.11; Ru -0.03 -4.68 -8.51; Ta 1.30 -3.14 9.10; Ru 4.01 2.37 -8.53; Ru -0.07 4.69 -8.55; Ru 5.35 0.03 -8.54; Ru 2.63 4.71 -8.54; Ta 2.65 3.88 9.10; Ta -1.15 -4.54 9.12; Ta -4.67 -0.34 9.12; Ta -0.35 5.30 9.12; Ru 1.26 -0.71 -10.67; Ru -0.02 1.66 -10.67; Ru -1.37 -0.82 -10.69; Ru -2.66 1.51 -10.64; Ru 2.74 1.51 -10.64; Ru -0.11 -3.16 -10.67; Ru 1.24 3.87 -10.67; Ru 2.54 -3.05 -10.71; Ru 4.04 -0.82 -10.69; Ru -4.15 -0.71 -10.67; Ru -2.87 -3.05 -10.71; Ta -0.78 0.32 11.47; Ta 1.61 1.83 11.48; Ta -0.15 -2.42 11.49; Ta 2.21 -1.01 11.49; Ta -1.20 3.15 11.45; Ta -3.20 -1.01 11.49; Ru -1.37 -5.36 -10.67; Ta -2.55 -3.88 11.45; Ta 4.63 0.32 11.47; Ta 1.20 4.61 11.49; Ta 0.26 -5.19 11.48"}, "run_times": ["relaxations with the learned potential PET-MAD, which propose the guest's sites, 3 runs (96 to 124 atoms): 130 to 213 s each on 16 vCPUs (AMD EPYC, Intel Xeon).", "r²SCAN relaxation, 13 runs (96 to 124 atoms): 79 to 2,046 s each on 8 vCPUs (AMD EPYC, Intel Xeon).", "r²SCAN single point, with a search for lower electronic states, in the DFT code, 2 runs (96 atoms): 659 to 1,856 s each on 8 vCPUs (AMD EPYC, Intel Xeon).", "PBEsol stresses of the perfect crystal, for its lattice, in the DFT code (2 atoms): 13 s on 16 vCPUs (AMD EPYC).", "PBEsol single point, with a search for lower electronic states, in the DFT code, 2 runs (96 atoms): 295 to 976 s each on 8 vCPUs (AMD EPYC, Intel Xeon).", "RPBE stresses of the perfect crystal, for its lattice, in the DFT code (2 atoms): 13 s on 16 vCPUs (AMD EPYC).", "RPBE single point, with a search for lower electronic states, in the DFT code, 2 runs (96 atoms): 255 to 671 s each on 8 vCPUs (AMD EPYC, Intel Xeon).", "r²SCAN single point, with a search for lower electronic states, in the DFT code, 3 runs (124 atoms): 1,109 to 2,649 s each on 16 vCPUs (AMD EPYC 9755, Intel Xeon).", "r²SCAN single point, with a search for lower electronic states, in the DFT code, 9 runs (124 to 125 atoms): 49 to 92 s each on one H100.", "PBEsol single point, with a search for lower electronic states, in the DFT code, 4 runs (124 to 125 atoms): 23 to 39 s each on one H100.", "PBEsol single point, with a search for lower electronic states, in the DFT code, 2 runs (124 atoms): 380 to 1,475 s each on 16 vCPUs (AMD EPYC, Intel Xeon).", "RPBE single point, with a search for lower electronic states, in the DFT code, 4 runs (124 to 125 atoms): 27 to 33 s each on one H100.", "RPBE single point, with a search for lower electronic states, in the DFT code, 2 runs (124 atoms): 409 to 787 s each on 16 vCPUs (AMD EPYC, Intel Xeon).", "r²SCAN relaxation, in which at least one calculation stopped for want of memory, 5 runs: 425 to 1,207 s each on 8 vCPUs (AMD EPYC 9755, Intel Xeon).", "r²SCAN relaxation (124 atoms): 16 s on one H200.", "r²SCAN relaxation, 4 runs (124 to 125 atoms): 465 to 756 s each on 16 vCPUs (AMD EPYC, AMD EPYC 9755, Intel Xeon, Intel Xeon 6975P-C).", "r²SCAN single point, with a search for lower electronic states, in the DFT code (124 atoms): 65 s on one H200.", "r²SCAN single point, with a search for lower electronic states, in the DFT code, in which at least one calculation stopped for want of memory (125 atoms): 2,723 s on 16 vCPUs (AMD EPYC 9755).", "r²SCAN relaxation (125 atoms): 35 s on one H100."]}